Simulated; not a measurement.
{"formula": "Li", "space_group": "Im-3m", "property": "sound speeds, the Debye temperature, and rough estimates of the thermal conductivity", "method": {"name": "Christoffel's equation for sound, starting from the crystal as relaxed in r²SCAN+rVV10", "program": "dft", "run_in": "r²SCAN+rVV10", "by_quantity": ["Debye temperature, longitudinal speed of sound, transverse speed of sound: r²SCAN+rVV10, from the elastic constants"], "in_general": "The elastic constants, from strained cells in the ground state's own method, give the speeds and the Debye temperature. Cahill's model gives the conductivity of a glass, and Slack's formula a rough one for the crystal, with no scattering calculated and the anharmonicity guessed from Poisson's ratio. In our test on 51 measured crystals, with r²SCAN's elastic constants, Slack's was typically off by a factor of 2.6, either way. The ground state's own program gives the stresses. Our own scripts fit the elastic constants to them, and apply the published formulas."}, "values": {"longitudinal_sound_speed_of_a_polycrystal_in_km/s": 5.91, "shear_sound_speed_of_a_polycrystal_in_km/s": 2.88, "Debye_mean_of_the_sound_speeds_in_km/s": 2.89, "highest_sound_speed_in_any_direction_in_km/s": 7.13, "lowest_sound_speed_in_any_direction_in_km/s": 1.3, "acoustic_impedance_of_a_polycrystal_in_MRayl": 3.2, "Debye_temperature_from_the_elastic_constants_in_K": 312, "least_lattice_thermal_conductivity_at_300_K_by_Cahill's_model_in_W/(m_K)": 0.76, "lattice_thermal_conductivity_at_300_K_by_Slack's_formula_in_W/(m_K)": null}, "structure": {"cell": {"a": 3.474}, "sites": [["Li", "2a", 0, 0, 0]], "relaxed_in": "r²SCAN+rVV10", "starting_structure": "a measured one from the Crystallography Open Database"}, "notes_on_the_results": {"notes": ["Sound, from the elastic constants by the DFT code's r²SCAN+rVV10: in a polycrystal 5.91 km/s lengthwise and 2.88 in shear, from a bulk modulus of 13.1 GPa, a shear modulus of 4.6 GPa and a density of 0.55 g/cm³. Its acoustic impedance is 3.2 MRayl.", "The three waves' speeds in km/s are 5.11, 4.50 and 4.50 along a. Over all directions they range from 1.30 to 7.13.", "Debye temperature: 312 K, from a mean speed of 2.89 km/s, which is over the single crystal's directions and weights the slowest waves most.", "Cahill's model gives 0.76 W/(m K) at 300 K for the conductivity that its lattice would have as a glass, which is roughly the least that it could have.", "In r²SCAN+rVV10 it is a metal, whose electrons carry and scatter heat, so Slack's estimate is left out."]}, "run_times": {"this_calculation": ["r²SCAN+rVV10 relaxation in a fixed cell for the elastic constants, 2 runs (1 atom, 27×27×27 k-mesh, 1 step): 5 s each on 16 vCPUs (AMD EPYC)."]}}